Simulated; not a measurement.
{"material": "amorphous SiO₂/largely crystalline HfO₂ with an oxide layer of 75% Rb and 25% U", "family": "dipole layers between amorphous silica and largely crystalline hafnia", "design": {"dopant": "Rb", "codopant": "U", "share": 25}, "added_cations_1e14_per_cm2": {"Rb": 5.44, "U": 1.81}, "method": "Learned potentials made this structure. NEP89 quenched the two films, and PET-MAD relaxed them, and then, with every mass set to 25 u, melted the middle of the stack at 5000 K, held it at 3200 K for 4.5 ps, cooled it to 1400 K in 9 ps and then to 100 K, and relaxed it. r²SCAN at 500 eV (PAW, Γ point, dipole correction) then relaxed it for up to 12 steps, towards 0.12 eV/Å. Atoms tagged 0 stayed where the potentials put them, and those tagged 2 moved as one body. The undoped stacks' and crystalline oxides' values were calculated beforehand in the DFT code, with the same PAW files. A threshold shift is the vacuum step of a blank, which is the same stack with a layer of HfO₂, less this stack's.", "check_against_measurements": "This method missed its check: for six elements, differences between mean shifts were 0.32 V off, where 0.25 was allowed and predicting no change gives 0.44. That supports a large change's direction, and not its size. The other quantities are unchecked. No measured shift was compared for Rb. No measured shift was compared for U.", "limits": "There is no silicon channel, gate metal or fixed charge, and the layer was put at the interface by hand. The potentials have no explicit long-range electrostatics. PET-MAD's energies favour large dipoles more than r²SCAN's do, so it probably exaggerates differences between layers. The slab's free faces can set its gap. The melt's height is fixed by an assumed volume for each oxide, which the added thickness mostly repeats.", "note": "This is one small glass. Its step scatters from glass to glass by 0.6 to 1.2 V, depending on the layer, so only the mean of many is a prediction. A state's shares are as the DFT code divides it among the atoms, and another division would give other shares.", "zero_of_the_shifts": "The blank only adds HfO₂ to HfO₂, which should shift nothing, yet its vacuum step lies 0.26 ± 0.05 V from that of the stack with no layer, for an unknown cause. So the zero of these shifts is unsure by about that much, and those from the blank were mostly more negative than the measured ones.", "threshold_shift_of_all_cells_V": {"mean": -1.321, "standard_error": 0.109, "cells": 113, "mean_from_the_stack_with_no_layer": -1.048}, "r2SCAN": {"vacuum_step_hafnia_less_silica_eV": 0.857, "slab_gap_eV": 1.826, "highest_filled_state_shares": {"O": 0.94, "Si": 0.0, "Hf": 0.04, "U": 0.02, "Rb": 0.0}, "lowest_empty_state_shares": {"O": 0.16, "Si": 0.0, "Hf": 0.01, "U": 0.83, "Rb": 0.0}, "threshold_shift_V": -1.741, "largest_force_left_eV_per_angstrom": 0.077, "dopants": {"Rb": {"effective_coordination_number": 4.85, "oxygen_bond_angstrom": 2.909, "share_of_its_oxygens_on_Si": 0.42, "share_of_its_oxygens_on_Hf": 0.46}, "U": {"effective_coordination_number": 5.35, "oxygen_bond_angstrom": 2.059, "share_of_its_oxygens_on_Si": 0.09, "share_of_its_oxygens_on_Hf": 0.64}}, "Si_O_Si_bridges": 47, "oxygens_on_one_Si": 2, "O_O_bonds": 0}, "structure_from_the_learned_potentials": {"cell_angstrom": [10.5, 10.5, 30.0], "elements": "O Si O O O O Si O O O Si O O Si O O Si Si Si O O Si O O O Si Si O Si O O O Si O O Si Si O O Si O Si O Si O O O O Si Si O O Si O O Si O O Si O O O O O O O Si O O O Si O O O Hf O O O O O Hf O O Hf O O Hf O O O Hf O O O Hf O O O Hf O Hf O O O O O O O O O O O Hf O O Hf Hf Hf O O Hf O O Hf Hf Hf Hf Hf Hf Hf O O O Hf Hf Hf O O O O O O Hf O U O Rb Rb Rb O O U O O Rb O Rb O O O Rb", "tags": "01001000101100110111010010110011010010011000100000010010000101110110111111221222111211221221211221211122211212222211212222212122211111112111121211111111111111111", "positions_angstrom": [[7.891, 5.193, 6.506], [9.367, 1.727, 10.527], [6.822, 0.282, 8.235], [1.609, 0.13, 8.186], [1.775, 1.72, 10.479], [0.536, 1.276, 6.064], [8.693, 3.921, 7.17], [8.406, 7.182, 8.207], [2.934, 9.29, 11.943], [0.491, 7.145, 8.099], [8.873, 4.595, 10.295], [7.82, 1.717, 10.059], [2.058, 3.404, 5.556], [9.74, 7.282, 9.146], [9.62, 6.061, 10.299], [7.038, 8.848, 10.057], [4.563, 2.6, 8.444], [1.979, 8.273, 12.826], [3.12, 5.432, 11.67], [7.352, 4.581, 10.926], [5.439, 8.671, 7.939], [9.747, 9.305, 11.491], [3.94, 5.146, 5.417], [1.858, 6.798, 5.826], [2.923, 5.699, 10.086], [4.308, 0.776, 6.116], [6.096, 5.632, 11.012], [0.465, 8.629, 12.272], [6.03, 9.64, 9.089], [7.02, 7.79, 6.033], [5.563, 9.052, 12.211], [3.627, 1.658, 12.423], [7.302, 1.797, 8.502], [9.788, 8.683, 9.983], [4.41, 7.724, 5.671], [0.564, 7.515, 6.503], [6.952, 8.434, 11.617], [9.622, 7.086, 5.875], [4.414, 2.258, 5.367], [3.049, 2.481, 11.237], [9.717, 0.482, 11.542], [1.221, 1.483, 8.988], [6.127, 2.892, 8.542], [3.434, 6.524, 6.153], [4.778, 5.258, 11.924], [3.928, 3.719, 7.49], [5.436, 10.142, 5.758], [4.317, 1.161, 7.707], [8.194, 6.815, 6.626], [3.628, 3.622, 5.901], [8.135, 2.38, 7.218], [2.454, 6.69, 12.499], [0.884, 2.815, 6.485], [3.536, 6.479, 7.763], [10.115, 1.418, 9.151], [1.424, 10.497, 6.564], [8.848, 4.271, 8.73], [2.868, 0.084, 5.828], [5.616, 8.594, 6.322], [9.592, 3.284, 11.067], [0.703, 9.109, 6.245], [6.848, 6.848, 11.769], [2.484, 3.95, 11.873], [4.87, 10.29, 10.067], [10.112, 3.799, 6.396], [4.031, 2.769, 9.957], [4.039, 6.534, 9.273], [1.507, 2.741, 8.001], [5.536, 5.885, 9.505], [8.338, 8.947, 12.283], [4.3, 9.185, 11.138], [4.154, 7.899, 10.155], [2.506, 7.121, 16.541], [6.69, 0.391, 17.273], [10.144, 0.601, 23.104], [8.397, 9.985, 22.817], [10.138, 0.832, 20.953], [6.645, 9.663, 24.628], [8.395, 7.262, 22.625], [8.392, 2.012, 22.617], [0.509, 1.853, 17.208], [1.363, 0.86, 19.002], [5.19, 6.106, 18.888], [4.894, 8.516, 24.206], [10.133, 6.088, 21.034], [10.161, 7.675, 15.941], [1.393, 8.517, 24.209], [1.393, 4.739, 22.819], [3.138, 3.307, 20.281], [4.893, 9.986, 22.814], [8.393, 3.263, 24.203], [8.446, 6.13, 18.936], [8.394, 4.737, 22.817], [1.877, 2.205, 16.006], [8.345, 7.514, 20.482], [3.145, 1.97, 24.573], [3.148, 7.222, 24.582], [8.519, 3.617, 18.97], [6.644, 5.85, 23.108], [3.1, 0.814, 20.983], [10.104, 10.012, 19.31], [3.161, 8.646, 20.581], [4.891, 4.738, 22.818], [6.64, 7.222, 24.576], [6.643, 1.971, 24.571], [1.342, 8.762, 18.845], [1.061, 6.106, 18.895], [4.89, 7.263, 22.622], [3.141, 6.213, 20.999], [4.891, 2.012, 22.617], [10.14, 1.969, 24.576], [1.393, 9.987, 22.816], [3.143, 0.601, 23.102], [1.39, 7.265, 22.627], [9.342, 2.472, 16.332], [8.418, 2.256, 20.487], [8.395, 8.515, 24.208], [10.117, 4.828, 19.431], [3.142, 9.663, 24.629], [1.39, 2.014, 22.619], [4.892, 3.263, 24.203], [10.145, 9.662, 24.632], [10.141, 7.22, 24.585], [1.425, 7.297, 20.446], [10.143, 5.853, 23.111], [1.396, 2.315, 20.481], [1.392, 3.265, 24.205], [6.645, 0.6, 23.101], [3.142, 5.853, 23.11], [6.722, 10.16, 19.147], [10.15, 8.569, 20.712], [4.765, 1.021, 18.994], [6.424, 3.364, 20.372], [6.763, 4.89, 19.07], [4.931, 7.322, 20.424], [4.758, 2.253, 20.576], [6.643, 4.411, 24.631], [6.625, 8.583, 20.653], [6.704, 6.068, 20.986], [10.189, 3.403, 20.918], [6.421, 3.89, 17.352], [10.143, 4.41, 24.633], [7.367, 2.21, 16.728], [3.142, 4.411, 24.633], [3.224, 10.04, 19.09], [8.596, 0.975, 18.956], [8.761, 5.337, 15.926], [4.204, 0.821, 15.111], [3.209, 4.611, 17.576], [2.943, 9.856, 17.113], [6.832, 2.044, 14.943], [1.292, 8.5, 16.503], [2.0, 8.72, 14.337], [8.391, 8.943, 18.882], [6.25, 2.299, 12.42], [0.063, 10.228, 17.02], [0.86, 2.091, 13.591], [4.968, 8.933, 18.861], [0.817, 3.315, 18.628], [6.713, 0.856, 20.881], [8.214, 9.635, 15.381]]}, "structure_after_r2SCAN": {"cell_angstrom": [10.5, 10.5, 30.0], "elements": "O Si O O O O Si O O O Si O O Si O O Si Si Si O O Si O O O Si Si O Si O O O Si O O Si Si O O Si O Si O Si O O O O Si Si O O Si O O Si O O Si O O O O O O O Si O O O Si O O O Hf O O O O O Hf O O Hf O O Hf O O O Hf O O O Hf O O O Hf O Hf O O O O O O O O O O O Hf O O Hf Hf Hf O O Hf O O Hf Hf Hf Hf Hf Hf Hf O O O Hf Hf Hf O O O O O O Hf O U O Rb Rb Rb O O U O O Rb O Rb O O O Rb", "tags": "01001000101100110111010010110011010010011000100000010010000101110110111111221222111211221221211221211122211212222211212222212122211111112111121211111111111111111", "positions_angstrom": [[7.891, 5.193, 6.506], [9.372, 1.713, 10.538], [6.822, 0.282, 8.235], [1.609, 0.13, 8.186], [1.804, 1.648, 10.474], [0.536, 1.276, 6.064], [8.693, 3.921, 7.17], [8.406, 7.182, 8.207], [2.902, 9.166, 11.935], [0.491, 7.145, 8.099], [8.893, 4.575, 10.299], [7.827, 1.717, 10.058], [2.058, 3.404, 5.556], [9.74, 7.282, 9.146], [9.624, 6.054, 10.288], [7.054, 8.867, 10.052], [4.563, 2.6, 8.444], [1.987, 8.09, 12.804], [3.136, 5.284, 11.636], [7.378, 4.542, 10.933], [5.439, 8.671, 7.939], [9.757, 9.267, 11.513], [3.94, 5.146, 5.417], [1.858, 6.798, 5.826], [2.959, 5.547, 10.044], [4.308, 0.776, 6.116], [6.105, 5.568, 10.986], [0.456, 8.601, 12.355], [6.03, 9.64, 9.089], [7.02, 7.79, 6.033], [5.548, 9.003, 12.19], [3.773, 1.463, 12.312], [7.302, 1.797, 8.502], [9.83, 8.664, 9.997], [4.41, 7.724, 5.671], [0.564, 7.515, 6.503], [6.947, 8.408, 11.6], [9.622, 7.086, 5.875], [4.414, 2.258, 5.367], [3.108, 2.364, 11.234], [9.723, 0.436, 11.517], [1.221, 1.483, 8.988], [6.127, 2.892, 8.542], [3.434, 6.524, 6.153], [4.795, 5.191, 11.897], [3.928, 3.719, 7.49], [5.436, 10.142, 5.758], [4.317, 1.161, 7.707], [8.194, 6.815, 6.626], [3.628, 3.622, 5.901], [8.135, 2.38, 7.218], [2.393, 6.534, 12.386], [0.884, 2.815, 6.485], [3.536, 6.479, 7.763], [10.118, 1.424, 9.15], [1.424, 10.497, 6.564], [8.848, 4.271, 8.73], [2.868, 0.084, 5.828], [5.616, 8.594, 6.322], [9.625, 3.272, 11.049], [0.703, 9.109, 6.245], [6.832, 6.821, 11.707], [2.553, 3.8, 11.899], [4.826, 10.221, 10.041], [10.112, 3.799, 6.396], [4.026, 2.744, 9.936], [4.046, 6.454, 9.275], [1.507, 2.741, 8.001], [5.553, 5.823, 9.474], [8.349, 8.868, 12.266], [4.274, 9.121, 11.126], [4.142, 7.814, 10.159], [3.0, 5.9, 16.007], [7.354, -0.898, 17.235], [10.815, -0.77, 23.076], [9.068, 8.614, 22.789], [10.82, -0.513, 20.916], [7.316, 8.292, 24.601], [9.066, 5.89, 22.597], [9.063, 0.641, 22.59], [1.187, 0.557, 17.212], [2.049, -0.466, 18.967], [5.852, 4.78, 18.854], [5.564, 7.145, 24.178], [10.81, 4.741, 21.002], [10.78, 6.471, 15.791], [2.064, 7.146, 24.182], [2.064, 3.368, 22.792], [3.807, 1.949, 20.288], [5.564, 8.615, 22.786], [9.064, 1.892, 24.176], [9.109, 4.793, 18.907], [9.065, 3.366, 22.79], [2.548, 0.96, 16.028], [9.01, 6.174, 20.465], [3.816, 0.599, 24.545], [3.819, 5.851, 24.554], [9.176, 2.27, 18.938], [7.315, 4.479, 23.08], [3.771, -0.553, 20.942], [10.766, 8.675, 19.298], [3.831, 7.289, 20.565], [5.562, 3.367, 22.79], [7.311, 5.851, 24.549], [7.314, 0.6, 24.543], [2.042, 7.432, 18.802], [1.688, 4.787, 18.829], [5.561, 5.892, 22.594], [3.801, 4.857, 20.944], [5.562, 0.641, 22.59], [10.811, 0.598, 24.548], [2.064, 8.616, 22.789], [3.814, -0.77, 23.074], [2.061, 5.894, 22.599], [10.03, 1.164, 16.288], [9.074, 0.912, 20.474], [9.066, 7.144, 24.18], [10.77, 3.488, 19.419], [3.813, 8.292, 24.602], [2.061, 0.643, 22.592], [5.563, 1.892, 24.175], [10.816, 8.291, 24.605], [10.812, 5.849, 24.558], [2.092, 5.938, 20.417], [10.814, 4.482, 23.083], [2.058, 0.972, 20.482], [2.063, 1.894, 24.178], [7.316, -0.771, 23.074], [3.813, 4.482, 23.082], [7.39, 8.82, 19.112], [10.828, 7.221, 20.67], [5.403, -0.329, 18.951], [7.079, 2.013, 20.334], [7.422, 3.562, 19.06], [5.596, 5.975, 20.408], [5.428, 0.897, 20.561], [7.314, 3.04, 24.603], [7.287, 7.244, 20.613], [7.377, 4.72, 20.945], [10.846, 2.057, 20.9], [7.085, 2.601, 17.314], [10.814, 3.039, 24.606], [8.046, 0.929, 16.719], [3.812, 3.04, 24.605], [3.879, 8.695, 19.084], [9.254, -0.362, 18.941], [9.594, 4.091, 16.049], [4.855, -0.378, 15.261], [3.808, 3.423, 17.555], [3.585, 8.497, 17.05], [7.466, 0.841, 14.935], [1.888, 7.318, 16.404], [2.144, 8.356, 14.341], [9.058, 7.608, 18.865], [6.358, 2.104, 12.899], [0.674, 8.942, 17.046], [1.341, 0.958, 13.698], [5.618, 7.594, 18.827], [1.483, 1.988, 18.623], [7.365, -0.494, 20.837], [8.89, 8.423, 15.302]]}, "run_times": ["melt and quench of 2 cells with the learned potential PET-MAD, 64 runs (161 atoms): 2,244 to 7,553 s each on 4 vCPUs (AMD EPYC, Intel Xeon).", "r²SCAN relaxation, 122 runs (161 atoms): 326 to 2,683 s each on 16 vCPUs (AMD EPYC, Intel Xeon).", "HSE06 single point, 2 runs (161 atoms): 611 to 837 s each on 16 vCPUs (AMD EPYC)."]}